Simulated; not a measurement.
{"formula": "TlHCl2", "space_group": "I4/mcm", "property": "electric field gradients and quadrupole couplings", "method": {"name": "r²SCAN+rVV10", "program": "dft", "known_error": "In our tests on 74 crystals, 83 quadrupole couplings of various elements lay typically 10% from the measured ones, and within 25% four times in five, though small ones can be far off."}, "notes": ["The gradients are for atoms at rest. Vzz is the tensor's principal value of largest size. A coupling is the size of eQVzz/h, for the isotope's tabulated quadrupole moment Q (Stone, IAEA, INDC(NDS)-0833, 2021).", "Spin–orbit coupling is left out, which can move the gradients at and beside Tl. In our tests it moved some heavy elements' by next to nothing, and Bi's in Bi₂Se₃ by over half.", "We haven't compared a gradient at Tl with measurement, so the known error doesn't cover it.", "Our tests had no ²H.", "The remaining notes are on the crystal's structure and ground state.", "Without spin–orbit coupling, the gap in r²SCAN+rVV10 of a halide of Tl or Pb is typically about 10% too narrow.", "With spin–orbit coupling a gap in r²SCAN+rVV10 is usually too narrow, so it needn't be nearer the real one than the gap without."], "structure": {"cell": {"a": 7.031, "c": 7.66}, "sites": [["Tl", "4a", 0, 0, 0.25], ["H", "4d", 0, 0.5, 0], ["Cl", "8h", 0.1563, 0.6563, 0]], "relaxed_in": "r²SCAN+rVV10", "starting_structure": "a calculated one, made by putting other elements into a structure from the Materials Project or the Crystallography Open Database and relaxing it with the learned potential PET-OMat"}, "values": {"sites": {"Tl": {"Vzz_1e21_V_per_m2": 1.13, "asymmetry": 0.0}, "H": {"Vzz_1e21_V_per_m2": 0.57, "asymmetry": 0.03, "isotope": "2H", "quadrupole_coupling_size_MHz": 0.04, "highest_NQR_line_MHz": 0.03}, "Cl": {"Vzz_1e21_V_per_m2": 11.3, "asymmetry": 0.1, "Vzz_axis": "at right angles to c (towards a neighbouring H)", "isotope": "35Cl", "quadrupole_coupling_size_MHz": 22.3, "highest_NQR_line_MHz": 11.2}}}, "ground_state": {"method": "r²SCAN+rVV10", "program": "dft", "energy_above_hull_meV_per_atom": 0, "magnetic_order": "none"}, "notes_on_the_results": {"notes": ["Among the atoms of Cl, Vzz lies along 2 different directions.", "By Löwdin's projections, Cl's p orbital along the axis of Vzz holds 1.63 electrons, and the two across it 1.87 each on average. These counts move charge from anions to cations, so they compare only between sites with like neighbours, and to about 0.03 electron. In our tests such counts followed large changes of a gradient, but not always those of about 10%."]}, "run_times": {"this_property": ["r²SCAN+rVV10 single point with electric field gradients (8 atoms, 192 k-points): 13 s on 4 vCPUs (Intel Xeon).", "r²SCAN+rVV10 single point (8 atoms, 192 k-points): 9 s on 4 vCPUs (AMD EPYC).", "Together these used 88 vCPU-seconds."]}}